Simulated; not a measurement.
{"formula": "Ba3Fe2WO9", "space_group": "P-3m1", "property": "magnetocrystalline anisotropy and orbital moments", "method": {"name": "r²SCAN with spin–orbit coupling, in the projected form, by second variation", "program": "dft", "known_error": "On insulators with first-row d³ or high-spin d⁵ ions in our tests, it missed the measured anisotropy by up to 0.35 meV per magnetic atom. On eight of those in the DFT code, second variation missed by up to 0.13 meV, which was half of that crystal's measured value, and gave the wrong sign for one with a tiny anisotropy. r²SCAN has no unique form for spins that can tilt. On 60 random magnets with small cells, in the DFT code but with older PAW data and coarser k-meshes, the spin–orbit part in its multicollinear form, which we trust less, differed from the projected form's by a median of 21%, and had the other sign for 6. In the projected form, second variation came within 10% of self-consistent runs for 56 of the 58 of those that had both."}, "notes": ["With so heavy an element, second variation can be a third off a self-consistent result.", "The anisotropy is for 0 K, and includes the dipolar energy. We haven't tested the orbital moments against measurements.", "An element's sites are numbered as they come in the structure.", "The remaining notes are on the crystal's structure and ground state.", "In our tests on oxides, the gap in r²SCAN with a U missed measured ones by 0.5 eV on average, and was about as often too wide as too narrow.", "r²SCAN+U can choose the wrong magnetic order, or give one to a crystal that really has none."], "caution": "Some of these results are doubtful; see the notes after them.", "structure": {"cell": {"a": 5.712, "c": 7.024}, "sites": [["Ba", "1a", 0, 0, 0], ["Ba", "2d", "1/3", "2/3", 0.3281], ["Fe", "2d", "1/3", "2/3", 0.8524], ["W", "1b", 0, 0, 0.5], ["O", "3e", 0.5, 0, 0], ["O", "6i", 0.1598, 0.8402, 0.6579]], "relaxed_in": "r²SCAN+U (U = 2.5 eV on Fe and 3 eV on W)", "starting_structure": "a calculated one from the Alexandria database"}, "values": {"anisotropy_constant_MJ_per_m3": 0.067, "anisotropy_energy_meV_per_magnetic_atom": 0.041, "easy_axis": "c", "direction_is_clear_of_the_known_error": false, "orbital_moments_μB": {"spins along c": {"Fe": 0.02}, "spins along a": {"Fe": 0.019}}}, "ground_state": {"method": "r²SCAN+U", "program": "dft", "energy_above_hull_meV_per_atom": 0, "magnetic_order": "antiferromagnetic"}, "notes_on_the_results": {"notes": ["In the calculated order, spins are opposed in all of the Fe–Fe pairs at 3.90 Å. The real crystal's pattern can be another.", "Spin–orbit coupling is added to the collinear state by second variation. In r²SCAN the spin moments within atomic spheres are Fe ±3.75, O2 ±0.05 μB. This calculation leaves out the U, so its moments and gap differ from the ground state's. Without spin–orbit coupling, and on a rough k-mesh, the gap is about 2.2 eV.", "The easy axis comes out as c. Spins at right angles to it, along a, cost 0.041 meV per magnetic atom more, so K = 0.067 MJ/m³, to within about 0.008 from the k-points and their smearing. K is less than semilocal functionals usually miss by in an insulator, so which direction is easier isn't settled.", "In meV per magnetic atom, the energy along a less that along c is made of +0.054 from spin–orbit coupling in second variation and −0.012 from the dipolar fields between the atoms (without a sample's shape). Half the change in each element's spin–orbit energy is Ba +0.004, Fe +0.034, W +0.007, O +0.008. That splits what two elements cause together equally between them, and would add up to the first part if second order were exact.", "Orbital moments are means over a site's atoms, projected on orthogonalised (Löwdin) atomic orbitals, in second variation, and positive where parallel to the atom's spin.", "The dipolar part is summed over the spin density of the run without spin–orbit coupling. It leaves out each atom's field on itself, taking an atom to be all the points that lie nearest to it. With touching spheres as the atoms, it would be −0.010 meV per magnetic atom, in place of −0.012.", "In its projected form, r²SCAN sees the spin density only along the direction that is being tested, so a tilt of the spins away from that direction has no exchange field.", "The finest k-mesh has 512 points, with a smearing of 0.05 eV. The directions are compared by their free energies at that smearing. The PAW data and the cutoff, of 594 eV, are the defaults of the DFT code."]}, "run_times": {"this_property": ["r²SCAN single point (15 atoms, 4×4×4 k-mesh, spin-polarised): 36 s on 4 vCPUs (Intel Xeon).", "NumPy and SciPy, dipolar sum over the spin density: 20 s on 4 vCPUs (Intel Xeon).", "r²SCAN single point with force-theorem magnetic anisotropy, continued from the converged state (15 atoms, 4×4×4 k-mesh, 8×8×8 k-mesh for the non-self-consistent bands, spin-polarised): 5.4 min on 4 vCPUs (Intel Xeon).", "Together these used 25 vCPU-minutes."]}}